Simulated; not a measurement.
{"formula": "TiCrGaC", "space_group": "P-6m2", "property": "orbital make-up of the electronic states", "method": {"name": "r²SCAN, with Löwdin's projections of the states", "program": "our DFT code", "known_error": "In our tests on 61 crystals, our DFT code and VASP agreed within 0.05 eV on a centre and 1 point on a share nine times in ten, but another choice of orbitals often changes a share by 10 to 60% of itself, and typically moves a centre by 0.1 eV, or by 0.3 for an early metal's d and 0.7 for a metal's p."}, "notes": ["Our DFT code projects the states on free atoms' orbitals, made orthogonal by Löwdin's method, and our own script averages over energy, so counts and shares are approximate.", "A shell's centre is the mean energy of the middle 80% of its filled states, over all its element's atoms, and its marks are the means around their 10% and 90% points. Its count includes its share of the bonds, so a formally empty shell has one too.", "Energies are from the Fermi level, and states are counted down to −17 eV. A shell may have gaps between its marks, so its centre is a mean and needn't be a level. Weight in a distant band can pull a mark far out, and the centre too.", "Densities of states are of both spins, and are converged to about 5%, except beside narrow peaks and in dips. Those at the Fermi level are averaged over about 0.1 eV, so beside a steep edge they take in its tail.", "The rest of the states lies in shells that aren't named, such as most elements' outer s, or in no orbital, as between the atoms. Most metals' empty p shells aren't projected on, so their neighbours' counts and shares take in part of that weight.", "The remaining notes are on the crystal's structure and ground state.", "r²SCAN puts the magnetic metals Cr, Fe and Co too low in energy beside many of their compounds, so one that has been made can seem unstable, most of all where that element is among its competing phases.", "r²SCAN can give a metal moments that are too large, or that the real one lacks, and can choose the wrong order."], "caution": "The crystal's structure or ground state is in some doubt; see the notes after the results.", "values": {"filled_shells": {"Ti 3d": {"electrons_per_atom": 2.8, "centre_eV": -2.51, "lower_mark_eV": -6.9, "upper_mark_eV": -0.5}, "Cr 3d": {"electrons_per_atom": 5.0, "centre_eV": -2.41, "lower_mark_eV": -5.9, "upper_mark_eV": -0.5}, "Ga 4s": {"electrons_per_atom": 1.2, "centre_eV": -6.13, "lower_mark_eV": -9.0, "upper_mark_eV": -2.7}, "Ga 4p": {"electrons_per_atom": 2.2, "centre_eV": -2.97, "lower_mark_eV": null, "upper_mark_eV": -0.9}, "C 2p": {"electrons_per_atom": 3.3, "centre_eV": -4.13, "lower_mark_eV": -5.6, "upper_mark_eV": -2.5}}, "states_at_the_fermi_level_per_eV_per_atom": 0.26, "mean_states_per_eV_per_atom_in_ranges_from_the_fermi_level": {"−1.5 to 0 eV": 0.65, "−0.3 to 0 eV": 0.32, "0 to 0.3 eV": 0.31, "0 to 1.5 eV": 0.55}, "shares_at_the_fermi_level_percent": {"Ti 3d": 47, "Cr 3d": 35, "Ga 4p": 10, "C 2p": 3, "Ga 4s": 1, "the rest": 4}, "states_at_the_fermi_level_per_eV_per_atom_of_its_element": {"Ti 3d": 0.5, "Cr 3d": 0.37, "Ga 4s": 0.015, "Ga 4p": 0.1, "C 2p": 0.03}}, "structure": {"cell": {"a": 3.008, "c": 12.914}, "sites": [["Ti", "2g", 0, 0, 0.3303], ["Cr", "2h", "1/3", "2/3", 0.1617], ["Ga", "1a", 0, 0, 0], ["Ga", "1d", "1/3", "2/3", 0.5], ["C", "2i", "2/3", "1/3", 0.2378]], "relaxed_in": "r²SCAN", "starting_structure": "a calculated one from the Open Quantum Materials Database"}, "ground_state": {"method": "r²SCAN", "program": "our DFT code", "energy_above_hull_meV_per_atom": 73, "magnetic_order": "ferromagnetic", "kind_of_order_is_decided_in_this_method": false}, "notes_on_the_results": {"notes": ["Part of Ga 4p lies far down, among the s bands, which pull its lower mark down to −7.6 eV, so that isn't given as a value.", "Within 1.5 eV of the Fermi level the density of states, per eV and atom and averaged over about 0.1 eV, is highest (1.06) at −1.40 eV. It stays above half of that from −1.98 to −0.93 eV, which reaches beyond those 1.5 eV. Within 1.5 eV of the Fermi level it is lowest (0.26) at the Fermi level.", "The remaining notes are on the crystal's structure and ground state.", "The magnetic order is undecided, since the lowest states are too close to rank with confidence."]}, "run_times": {"this_property": ["Our DFT code, r²SCAN single point with density of states (8 atoms, 588 k-points, 3,125-point k-mesh for the density of states, spin-polarised): 59 s on 16 vCPUs (Intel Xeon)."]}}